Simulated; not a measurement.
{"material": "amorphous SiO₂/largely crystalline HfO₂ with an oxide layer of 75% Pa and 25% Nb", "family": "dipole layers between amorphous silica and largely crystalline hafnia", "design": {"dopant": "Nb", "codopant": "Pa", "share": 75}, "added_cations_1e14_per_cm2": {"Nb": 1.81, "Pa": 5.44}, "method": "Learned potentials made this structure. NEP89 quenched the two films, and PET-MAD relaxed them, and then, with every mass set to 25 u, melted the middle of the stack at 5000 K, held it at 3200 K for 4.5 ps, cooled it to 1400 K in 9 ps and then to 100 K, and relaxed it. r²SCAN at 500 eV (PAW, Γ point, dipole correction) then relaxed it for up to 12 steps, towards 0.12 eV/Å. Atoms tagged 0 stayed where the potentials put them, and those tagged 2 moved as one body. The undoped stacks' and crystalline oxides' values were calculated beforehand in the DFT code, with the same PAW files. A threshold shift is the vacuum step of a blank, which is the same stack with a layer of HfO₂, less this stack's.", "check_against_measurements": "This method missed its check: for six elements, differences between mean shifts were 0.32 V off, where 0.25 was allowed and predicting no change gives 0.44. That supports a large change's direction, and not its size. The other quantities are unchecked. No measured shift was compared for Nb. No measured shift was compared for Pa.", "limits": "There is no silicon channel, gate metal or fixed charge, and the layer was put at the interface by hand. The potentials have no explicit long-range electrostatics. PET-MAD's energies favour large dipoles more than r²SCAN's do, so it probably exaggerates differences between layers. The slab's free faces can set its gap. The melt's height is fixed by an assumed volume for each oxide, which the added thickness mostly repeats.", "note": "This is one small glass. Its step scatters from glass to glass by 0.6 to 1.2 V, depending on the layer, so only the mean of many is a prediction. A state's shares are as the DFT code divides it among the atoms, and another division would give other shares.", "zero_of_the_shifts": "The blank only adds HfO₂ to HfO₂, which should shift nothing, yet its vacuum step lies 0.26 ± 0.05 V from that of the stack with no layer, for an unknown cause. So the zero of these shifts is unsure by about that much, and those from the blank were mostly more negative than the measured ones. This layer's mean shift is negative from the blank and positive from the stack with no layer, so the calculation doesn't show which way it moves a threshold.", "threshold_shift_of_all_cells_V": {"mean": -0.155, "standard_error": 0.06, "cells": 128, "mean_from_the_stack_with_no_layer": 0.11}, "r2SCAN": {"vacuum_step_hafnia_less_silica_eV": -0.424, "slab_gap_eV": 2.305, "highest_filled_state_shares": {"Si": 0.0, "O": 0.94, "Hf": 0.04, "Pa": 0.01, "Nb": 0.0}, "lowest_empty_state_shares": {"Si": 0.0, "O": 0.11, "Hf": 0.01, "Pa": 0.88, "Nb": 0.0}, "threshold_shift_V": -1.428, "largest_force_left_eV_per_angstrom": 0.108, "dopants": {"Nb": {"effective_coordination_number": 4.38, "oxygen_bond_angstrom": 1.895, "share_of_its_oxygens_on_Si": 0.0, "share_of_its_oxygens_on_Hf": 0.8}, "Pa": {"effective_coordination_number": 5.44, "oxygen_bond_angstrom": 2.176, "share_of_its_oxygens_on_Si": 0.28, "share_of_its_oxygens_on_Hf": 0.6}}, "Si_O_Si_bridges": 44, "oxygens_on_one_Si": 8, "O_O_bonds": 0}, "structure_from_the_learned_potentials": {"cell_angstrom": [10.5, 10.5, 30.0], "elements": "Si Si Si O O O O O Si O O O O O O O O O Si O Si O O O Si O O O O O Si O Si O O Si Si O Si Si Si O O O Si O O O Si O O Si O Si Si O O O O O O O O Si O O O Si Si O Si Si Hf O O Hf Hf O Hf O O O O O O Hf O Hf O Hf Hf O O Hf Hf O O O O Hf O O Hf O O O O Hf Hf Hf O Hf O O O O O Hf O O O O O Hf O Hf Hf O Hf O O O Hf O Hf O O O O O Hf O O O O Pa Nb O O O O O O O Nb O O O Pa O O Pa Pa O Pa O O Pa O O O O", "tags": "1010001100100101101101001010101101011000111101100110110100011001010110001221222122211212222212121222111211211122111121211121212211112222212111211111111111111111111111111111", "positions_angstrom": [[5.708, 8.335, 13.2], [5.356, 6.507, 5.97], [5.512, 1.636, 9.337], [4.18, 5.397, 5.809], [1.628, 4.806, 5.737], [1.114, 8.47, 7.904], [4.626, 2.48, 10.428], [2.442, 3.301, 11.821], [8.049, 5.33, 6.182], [6.78, 2.412, 8.635], [8.444, 8.793, 15.322], [6.089, 2.103, 6.118], [2.906, 4.525, 8.033], [2.936, 0.581, 11.348], [0.042, 10.028, 6.105], [8.574, 2.785, 11.255], [6.495, 7.576, 14.355], [6.75, 5.894, 5.377], [2.953, 5.58, 9.29], [6.733, 9.06, 12.169], [1.043, 8.726, 6.312], [5.354, 7.911, 9.961], [2.514, 9.02, 5.753], [9.442, 9.755, 8.438], [0.679, 2.103, 9.387], [4.476, 9.098, 7.656], [4.995, 7.084, 12.47], [7.927, 3.803, 6.69], [1.613, 9.704, 12.917], [8.487, 1.21, 6.887], [9.466, 3.996, 10.625], [2.261, 2.257, 9.455], [0.017, 8.71, 9.062], [10.456, 4.358, 11.86], [3.513, 2.834, 6.096], [2.113, 9.578, 11.368], [9.363, 1.394, 11.627], [0.571, 7.324, 5.651], [4.574, 1.642, 6.469], [4.758, 7.742, 8.49], [3.088, 2.17, 10.832], [0.216, 1.344, 10.74], [6.058, 0.383, 10.223], [1.818, 1.737, 14.785], [0.358, 5.767, 6.09], [10.344, 3.457, 9.377], [0.871, 9.314, 10.339], [5.62, 6.753, 7.553], [9.351, 6.058, 8.616], [1.652, 5.363, 10.242], [8.705, 5.179, 9.846], [4.083, 9.208, 6.075], [4.06, 5.679, 10.526], [1.561, 4.721, 11.773], [9.804, 0.37, 7.309], [9.73, 7.389, 9.447], [4.896, 7.964, 5.351], [0.142, 5.61, 7.711], [4.504, 1.344, 8.074], [8.481, 0.114, 11.212], [2.955, 9.739, 15.812], [0.369, 1.413, 8.014], [4.37, 0.25, 5.652], [4.321, 7.224, 11.046], [9.456, 5.36, 5.355], [2.532, 3.801, 17.645], [3.315, 7.041, 8.656], [7.71, 7.314, 15.376], [6.89, 0.064, 11.6], [8.207, 6.273, 7.502], [3.06, 4.377, 6.41], [7.349, 2.369, 7.099], [8.374, 10.102, 16.998], [9.808, 5.19, 24.593], [6.311, 7.996, 24.648], [7.83, 10.043, 20.549], [1.061, 9.148, 24.217], [9.81, 10.44, 24.594], [8.058, 3.897, 24.222], [8.086, 7.228, 19.411], [1.06, 7.678, 22.827], [1.058, 5.153, 22.635], [2.808, 5.19, 24.589], [6.719, 5.246, 18.688], [0.374, 4.339, 15.077], [2.81, 1.314, 23.119], [8.331, 3.498, 19.436], [8.061, 9.147, 24.222], [6.306, 2.747, 24.649], [6.308, 1.311, 23.124], [1.059, 3.898, 24.217], [8.057, 2.426, 22.835], [6.654, 1.192, 20.967], [2.81, 6.564, 23.119], [7.799, 5.363, 20.439], [4.568, 10.403, 22.636], [8.083, 1.008, 15.604], [2.81, 8.0, 24.644], [4.565, 5.154, 22.637], [4.56, 3.897, 24.219], [2.878, 6.28, 21.045], [9.706, 9.019, 20.558], [0.905, 10.272, 20.55], [8.06, 7.677, 22.833], [9.902, 6.031, 20.849], [4.603, 9.467, 13.55], [8.058, 5.15, 22.639], [0.634, 6.242, 14.557], [10.048, 7.45, 19.2], [2.709, 2.334, 19.284], [4.562, 7.678, 22.831], [9.807, 1.311, 23.122], [5.763, 0.912, 18.421], [6.711, 9.182, 17.379], [3.099, 8.315, 11.163], [6.109, 6.432, 20.923], [8.059, 10.401, 22.639], [6.456, 2.486, 19.497], [6.309, 5.188, 24.596], [9.866, 1.143, 20.958], [8.892, 6.229, 15.119], [10.457, 0.126, 15.833], [1.058, 10.403, 22.635], [9.811, 2.168, 19.117], [9.812, 7.999, 24.645], [6.11, 7.47, 18.643], [4.563, 9.148, 24.22], [1.057, 2.426, 22.828], [1.336, 5.064, 20.627], [1.311, 6.146, 18.819], [2.272, 6.188, 15.952], [0.81, 3.348, 19.617], [6.311, 6.561, 23.123], [4.56, 2.428, 22.829], [9.809, 6.562, 23.12], [6.31, 10.438, 24.598], [2.811, 10.44, 24.587], [6.315, 3.908, 20.964], [2.807, 2.75, 24.643], [6.365, 8.963, 20.019], [4.597, 4.929, 20.508], [1.437, 8.777, 19.228], [9.81, 2.749, 24.646], [9.523, 5.763, 17.856], [6.975, 6.744, 16.713], [10.162, 9.326, 13.985], [2.7, 5.592, 17.628], [5.233, 0.553, 15.655], [4.289, 6.004, 18.637], [9.805, 1.196, 13.172], [3.198, 0.717, 17.944], [2.518, 1.037, 20.839], [6.589, 3.283, 16.685], [8.3, 3.447, 14.647], [4.807, 10.28, 17.391], [9.643, 2.782, 17.155], [9.837, 8.843, 17.702], [10.179, 7.558, 13.144], [10.183, 2.44, 15.072], [0.802, 0.794, 18.704], [2.898, 3.784, 20.8], [1.446, 9.588, 17.206], [6.514, 2.159, 14.732], [8.354, 0.633, 18.799], [8.117, 4.671, 17.012], [6.678, 1.112, 12.809], [4.361, 8.548, 17.954], [3.39, 0.618, 14.147], [0.742, 8.161, 15.412], [4.6, 3.138, 19.232], [1.814, 5.705, 13.003], [4.543, 2.389, 13.929]]}, "structure_after_r2SCAN": {"cell_angstrom": [10.5, 10.5, 30.0], "elements": "Si Si Si O O O O O Si O O O O O O O O O Si O Si O O O Si O O O O O Si O Si O O Si Si O Si Si Si O O O Si O O O Si O O Si O Si Si O O O O O O O O Si O O O Si Si O Si Si Hf O O Hf Hf O Hf O O O O O O Hf O Hf O Hf Hf O O Hf Hf O O O O Hf O O Hf O O O O Hf Hf Hf O Hf O O O O O Hf O O O O O Hf O Hf Hf O Hf O O O Hf O Hf O O O O O Hf O O O O Pa Nb O O O O O O O Nb O O O Pa O O Pa Pa O Pa O O Pa O O O O", "tags": "1010001100100101101101001010101101011000111101100110110100011001010110001221222122211212222212121222111211211122111121211121212211112222212111211111111111111111111111111111", "positions_angstrom": [[5.772, 8.234, 13.173], [5.356, 6.507, 5.97], [5.524, 1.618, 9.331], [4.18, 5.397, 5.809], [1.628, 4.806, 5.737], [1.114, 8.47, 7.904], [4.656, 2.451, 10.44], [2.449, 3.29, 11.778], [8.049, 5.33, 6.182], [6.78, 2.412, 8.635], [8.489, 8.705, 15.302], [6.089, 2.103, 6.118], [2.906, 4.525, 8.033], [2.978, 0.542, 11.355], [0.042, 10.028, 6.105], [8.62, 2.746, 11.238], [6.627, 7.408, 14.24], [6.75, 5.894, 5.377], [2.964, 5.577, 9.286], [6.741, 8.997, 12.11], [1.043, 8.726, 6.312], [5.378, 7.89, 9.95], [2.514, 9.02, 5.753], [9.442, 9.755, 8.438], [0.717, 2.07, 9.398], [4.476, 9.098, 7.656], [5.032, 6.999, 12.439], [7.927, 3.803, 6.69], [1.662, 9.64, 12.903], [8.487, 1.21, 6.887], [9.498, 3.974, 10.62], [2.303, 2.18, 9.446], [0.017, 8.71, 9.062], [10.468, 4.372, 11.858], [3.513, 2.834, 6.096], [2.15, 9.54, 11.349], [9.379, 1.34, 11.617], [0.571, 7.324, 5.651], [4.574, 1.642, 6.469], [4.758, 7.742, 8.49], [3.116, 2.136, 10.833], [0.249, 1.306, 10.751], [6.072, 0.339, 10.182], [1.754, 1.59, 14.691], [0.358, 5.767, 6.09], [10.429, 3.45, 9.406], [0.9, 9.292, 10.331], [5.62, 6.753, 7.553], [9.351, 6.058, 8.616], [1.676, 5.39, 10.258], [8.729, 5.137, 9.821], [4.083, 9.208, 6.075], [4.102, 5.643, 10.483], [1.576, 4.709, 11.769], [9.804, 0.37, 7.309], [9.727, 7.388, 9.448], [4.896, 7.964, 5.351], [0.142, 5.61, 7.711], [4.504, 1.344, 8.074], [8.503, 0.073, 11.144], [2.988, 9.773, 15.892], [0.369, 1.413, 8.014], [4.37, 0.25, 5.652], [4.354, 7.18, 11.024], [9.456, 5.36, 5.355], [2.41, 3.649, 17.688], [3.315, 7.041, 8.656], [7.773, 7.229, 15.35], [6.918, 0.002, 11.548], [8.207, 6.273, 7.502], [3.06, 4.377, 6.41], [7.349, 2.369, 7.099], [8.329, 10.016, 16.983], [9.658, 5.093, 24.623], [6.161, 7.9, 24.678], [7.746, 9.973, 20.574], [0.911, 9.051, 24.247], [9.66, 10.343, 24.624], [7.909, 3.801, 24.252], [7.984, 7.134, 19.41], [0.91, 7.581, 22.857], [0.908, 5.057, 22.665], [2.658, 5.094, 24.619], [6.65, 5.194, 18.633], [0.385, 4.224, 15.074], [2.66, 1.218, 23.149], [8.198, 3.403, 19.414], [7.912, 9.05, 24.252], [6.157, 2.651, 24.679], [6.159, 1.214, 23.154], [0.909, 3.801, 24.247], [7.907, 2.33, 22.865], [6.509, 1.084, 20.977], [2.66, 6.468, 23.149], [7.676, 5.276, 20.447], [4.418, 10.307, 22.666], [8.031, 0.921, 15.566], [2.661, 7.904, 24.674], [4.415, 5.058, 22.667], [4.41, 3.801, 24.249], [2.731, 6.174, 21.069], [9.579, 8.919, 20.575], [0.766, 10.177, 20.609], [7.91, 7.58, 22.863], [9.767, 5.934, 20.873], [4.671, 9.322, 13.627], [7.909, 5.054, 22.669], [0.64, 6.151, 14.589], [9.934, 7.343, 19.216], [2.599, 2.234, 19.352], [4.412, 7.582, 22.861], [9.657, 1.215, 23.152], [5.664, 0.893, 18.318], [6.609, 9.16, 17.268], [3.138, 8.279, 11.153], [5.98, 6.348, 20.91], [7.909, 10.305, 22.669], [6.33, 2.383, 19.536], [6.159, 5.091, 24.626], [9.712, 1.039, 20.962], [8.947, 6.117, 15.173], [10.447, 0.044, 15.899], [0.908, 10.307, 22.665], [9.688, 2.078, 19.114], [9.663, 7.903, 24.675], [6.034, 7.392, 18.626], [4.413, 9.051, 24.25], [0.907, 2.33, 22.858], [1.195, 4.955, 20.67], [1.24, 6.038, 18.851], [2.204, 6.098, 16.004], [0.682, 3.229, 19.662], [6.161, 6.465, 23.153], [4.41, 2.332, 22.86], [9.659, 6.466, 23.151], [6.16, 10.341, 24.628], [2.661, 10.344, 24.618], [6.202, 3.841, 20.956], [2.658, 2.654, 24.673], [6.304, 8.91, 19.936], [4.452, 4.846, 20.56], [1.354, 8.69, 19.274], [9.66, 2.653, 24.676], [9.438, 5.633, 17.958], [7.006, 6.717, 16.689], [10.248, 9.274, 14.026], [2.602, 5.446, 17.668], [5.178, 0.61, 15.62], [4.175, 5.884, 18.656], [9.788, 1.104, 13.171], [3.091, 0.525, 18.071], [2.369, 0.937, 20.884], [6.483, 3.312, 16.517], [8.328, 3.331, 14.613], [4.745, 10.189, 17.332], [9.558, 2.695, 17.15], [9.783, 8.734, 17.71], [10.197, 7.506, 13.198], [10.185, 2.33, 15.106], [0.673, 0.676, 18.72], [2.762, 3.683, 20.847], [1.44, 9.546, 17.335], [6.512, 2.134, 14.667], [8.244, 0.53, 18.785], [8.041, 4.623, 17.023], [6.727, 1.048, 12.761], [4.285, 8.466, 17.935], [3.418, 0.501, 14.139], [0.799, 8.129, 15.413], [4.47, 3.032, 19.294], [1.839, 5.651, 13.032], [4.523, 2.237, 13.797]]}, "run_times": ["melt and quench of 2 cells with the learned potential PET-MAD, 64 runs (172 atoms): 2,257 to 5,533 s each on 4 vCPUs (AMD EPYC, Intel Xeon).", "r²SCAN relaxation, 128 runs (172 atoms): 308 to 2,374 s each on 16 vCPUs (AMD EPYC, Intel Xeon).", "HSE06 single point, 4 runs (172 atoms): 555 to 691 s each on 16 vCPUs (AMD EPYC)."]}